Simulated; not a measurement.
{"formula": "SrLaAuGe", "space_group": "F-43m", "property": "optical response and colour of a metal", "method": {"name": "r²SCAN", "program": "dft", "known_error": "In our tests on 21 metals, its reflectance near 633 nm missed the measured one by 4 percentage points in the median, but by 19 to 28 in copper, TiN and AuAl₂, and in an earlier test by 38 in VN."}, "notes": ["The spectrum is that of independent particles, without local fields or spin–orbit coupling. The free electrons' damping isn't calculated, but taken as 0.1 eV. The transitions between bands are smeared by 0.1 eV, and their lifetimes, which would smooth peaks and dips, are left out.", "A reflectance is a flat surface's at normal incidence, and the colour is that of its mirror reflection in daylight. They and ε are means over polarisations. The film is free-standing and has that mean ε, and the sunlight is AM1.5G. The sphere is far smaller than the wavelength, and a value for a range is a mean over photon energy. The dip is the lowest clear local minimum from 390 to 750 nm, and its place is only rough.", "r²SCAN puts the filled d bands of Au too high, so any transitions from them begin too low, in a true metal by some tenths of an eV. r²SCAN misplaces the f levels of La, so the transitions from or to them are unreliable."], "caution": "Some of these results are doubtful; see the notes after them.", "structure": {"cell": {"a": 7.583}, "sites": [["Sr", "4a", 0, 0, 0], ["La", "4b", 0.5, 0.5, 0.5], ["Au", "4c", 0.25, 0.25, 0.25], ["Ge", "4d", 0.75, 0.75, 0.75]], "relaxed_in": "r²SCAN", "starting_structure": "a calculated one from the Alexandria database"}, "values": {"unscreened_plasma_energy_of_free_electrons_eV": null, "lowest_plasmon_eV": null, "interband_onset_eV": null, "reflectance_percent": {"450 nm": 63, "550 nm": 61, "633 nm": 52, "650 nm": 50}, "permittivity_at_633_nm": {"ε1": 5.8, "ε2": 22}, "dip_in_reflectance": {"wavelength_nm": 680, "reflectance_percent": 48}, "interband_ε2": {"0.5 eV": 107, "0.75 eV": 52, "1 eV": 25, "1.25 eV": 35, "1.5 eV": 24, "2 eV": 23, "3 eV": 6.9, "5 eV": 6.2}, "colour_CIELAB": {"L*": 81, "a*": -5, "b*": -2, "C*": 6}, "sunlight_absorbed_by_an_opaque_piece_percent": 42, "daylight_through_a_10_nm_film_percent": 19, "absorption_of_a_small_sphere_in_water_um2_per_um3": {"400 to 700 nm": 20, "700 to 1350 nm": 5.7}, "mean_interband_ε2_from_800_to_2500_nm": 44}, "ground_state": {"method": "r²SCAN", "program": "dft", "energy_above_hull_meV_per_atom": 83, "magnetic_order": "none"}, "notes_on_the_results": {"notes": ["In this method it is a semimetal, whose few free carriers depend on how the Fermi level is smeared. Their plasma energy comes out about 1.2 eV, which is too rough to count as a value, and the plasmon gets none either.", "Up to 8 eV, the mean ε₂ of the transitions between bands has 5 peaks, of which the lowest in energy and the most prominent are 107 at 0.6 eV, 36 at 1.3 eV, 25 at 2.1 eV and 8.8 at 5.7 eV. It is already over 1 at 0.3 eV, the lowest energy that is looked at, so no onset is given.", "Between 0.5 and 5 eV, a small sphere of it in water absorbs with its most prominent peak at 4.33 eV, where its cross-section for each volume is 87 μm² per μm³ and ε is −1.4 + 4.3i. The sphere's plasmon needs ε₁ near −3.5 and a small ε₂.", "The remaining notes are on the crystal's structure and ground state.", "The ground state's bands, in r²SCAN, touch or overlap only slightly, and that functional can close a real gap."]}, "run_times": {"this_property": ["r²SCAN single point with independent-particle optics (4 atoms, 8×8×8 k-mesh, 75 bands, k·p interpolation between the k-points): 39 s on 4 vCPUs (Intel Xeon)."]}}